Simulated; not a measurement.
{"formula": "SnS", "space_group": "Pnma", "property": "sound speeds, the Debye temperature, and rough estimates of the thermal conductivity", "method": {"name": "Christoffel's equation for sound, starting from the crystal as relaxed in rev-vdW-DF2", "program": "VASP 6.6.1", "run_in": "rev-vdW-DF2", "by_quantity": ["Debye temperature, longitudinal speed of sound, transverse speed of sound: rev-vdW-DF2, from the elastic constants"], "in_general": "The elastic constants, from strained cells in the ground state's own method, give the speeds and the Debye temperature. Cahill's model gives the conductivity of a glass, and Slack's formula a rough one for the crystal, with no scattering calculated and the anharmonicity guessed from Poisson's ratio. In our test on 51 measured crystals, with r²SCAN's elastic constants, Slack's was typically off by a factor of 2.6, either way. The ground state's own program gives the stresses. Our own scripts fit the elastic constants to them, and apply the published formulas."}, "structure": {"cell": {"a": 11.291, "b": 4.018, "c": 4.341}, "sites": [["Sn", "4c", 0.1198, 0.25, 0.121], ["S", "4c", 0.3519, 0.25, 0.0261]], "relaxed_in": "rev-vdW-DF2", "starting_structure": "a measured one from the Crystallography Open Database"}, "values": {"longitudinal_sound_speed_of_a_polycrystal_in_km/s": 3.48, "shear_sound_speed_of_a_polycrystal_in_km/s": 2.06, "Debye_mean_of_the_sound_speeds_in_km/s": 2.24, "highest_sound_speed_in_any_direction_in_km/s": 4.22, "lowest_sound_speed_in_any_direction_in_km/s": 1.45, "acoustic_impedance_of_a_polycrystal_in_MRayl": 17.7, "Debye_temperature_from_the_elastic_constants_in_K": 229, "least_lattice_thermal_conductivity_at_300_K_by_Cahill's_model_in_W/(m_K)": 0.48, "lattice_thermal_conductivity_at_300_K_by_Slack's_formula_in_W/(m_K)": 3.5}, "notes_on_the_results": {"notes": ["Sound, from the elastic constants by VASP's rev-vdW-DF2: in a polycrystal 3.48 km/s lengthwise and 2.06 in shear, from a bulk modulus of 33.0 GPa, a shear modulus of 21.5 GPa and a density of 5.09 g/cm³. Its acoustic impedance is 17.7 MRayl.", "The three waves' speeds in km/s are 3.39, 2.08 and 2.06 along a; 3.99, 2.77 and 2.08 along b; 2.80, 2.77 and 2.06 along c. Over all directions they range from 1.45 to 4.22.", "Debye temperature: 229 K, from a mean speed of 2.24 km/s, which is over the single crystal's directions and weights the slowest waves most.", "Cahill's model gives 0.48 W/(m K) at 300 K for the conductivity that its lattice would have as a glass, which is roughly the least that it could have.", "Slack's formula gives 3.5 W/(m K) at 300 K, for 8 atoms in the primitive cell and a Grüneisen parameter of 1.42, which is only guessed from Poisson's ratio, 0.23. No scattering of phonons was calculated."]}, "run_times": {"this_calculation": ["The learned potential PET-OMat, finite-difference Hessian to precondition DFT's relaxation, 7 runs (8 atoms): 9 to 12 s each on 4 vCPUs (Intel Xeon), summing to 71 s.", "VASP, rev-vdW-DF2 relaxation in a fixed cell for the elastic constants, 7 runs (8 atoms, 100 k-points): from 64 s (2 steps) to 2.8 min (3 steps) on 16 vCPUs (AMD EPYC), summing to 15 min.", "Together these used 4.0 vCPU-hours."]}}